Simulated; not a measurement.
{"formula": "Mn(AsF6)2", "space_group": "I-42d", "property": "electric field gradients and quadrupole couplings", "method": {"name": "r²SCAN+U (U = 1.7 eV on Mn)", "program": "dft", "known_error": "In our tests on 74 crystals, none a known magnet or with a U, 83 quadrupole couplings lay typically 10% from the measured ones, but small ones can be far off, and in four salts with nearly degenerate d orbitals Fe's Mössbauer splittings were mostly 1.6 to 3 times too large."}, "notes": ["The gradients are for atoms at rest. Vzz is the tensor's principal value of largest size. A coupling is the size of eQVzz/h, for the isotope's tabulated quadrupole moment Q (Stone, IAEA, INDC(NDS)-0833, 2021). A site's number counts its element's sites in the structure's order.", "The gradients are those of the magnetic state, whose order, uneven filling of the orbitals or slight distortion can give a site a gradient or an asymmetry that the structure's symmetry forbids. Where it makes a site's atoms differ, the largest is given. An NQR line leaves out the hyperfine field of that order, which would split it.", "The remaining notes are on the crystal's structure and ground state.", "In our tests on five chlorides and bromides, the gap in r²SCAN with a U was up to 1.5 eV too narrow. We have tested no fluoride, whose gap may be several eV too narrow.", "r²SCAN+U can choose the wrong magnetic order, or give one to a crystal that really has none."], "caution": "The crystal's structure or ground state is in some doubt; see the notes after the results.", "values": {"sites": {"Mn": {"Vzz_1e21_V_per_m2": 1.0, "asymmetry": 0.0, "isotope": "55Mn", "quadrupole_coupling_size_MHz": 7.99, "highest_NQR_line_MHz": 2.4}, "As": {"Vzz_1e21_V_per_m2": 8.59, "asymmetry": 0.1, "Vzz_axis": "at right angles to c (towards a neighbouring F)", "isotope": "75As", "quadrupole_coupling_size_MHz": 64.6, "highest_NQR_line_MHz": 32.3}, "F1": {"Vzz_1e21_V_per_m2": 18.6, "asymmetry": 0.17}, "F2": {"Vzz_1e21_V_per_m2": 21.9, "asymmetry": 0.03}, "F3": {"Vzz_1e21_V_per_m2": 19.6, "asymmetry": 0.1}}}, "structure": {"cell": {"a": 7.496, "c": 15.316}, "sites": [["Mn", "4a", 0, 0, 0], ["As", "8c", 0, 0, 0.2185], ["F", "16e", 0.0405, 0.1514, 0.8672], ["F", "16e", 0.0445, 0.1605, 0.7068], ["F", "16e", 0.0634, 0.2287, 0.2158]], "relaxed_in": "r²SCAN+U (U = 1.7 eV on Mn)", "starting_structure": "a measured one from the Crystallography Open Database"}, "ground_state": {"method": "r²SCAN+U", "program": "dft", "energy_above_hull_meV_per_atom": 0, "magnetic_order": "antiferromagnetic", "kind_of_order_is_decided_in_this_method": false}, "notes_on_the_results": {"notes": ["Among the atoms of As, Vzz lies along 4 different directions.", "By Löwdin's projections, As's p orbital along the axis of Vzz holds 0.56 electrons, and the two across it 0.56 each on average. These counts move charge from anions to cations, so they compare only between sites with like neighbours, and to about 0.03 electron. In our tests an imbalance of under 0.2 electron followed the gradient poorly.", "The remaining notes are on the crystal's structure and ground state.", "The magnetic order is undecided, since the lowest states are too close to rank with confidence.", "The gap depends on the order: in r²SCAN+U and on the same k-points, another state, with a net moment of 5.0 μB per formula unit, has a gap that is 0.16 eV narrower."]}, "run_times": {"this_property": ["r²SCAN+U single point with electric field gradients (30 atoms, 5×5×5 k-mesh, spin-polarised): 43 s on 16 vCPUs (AMD EPYC).", "r²SCAN+U single point (30 atoms, 5×5×5 k-mesh, spin-polarised): 62 s on 16 vCPUs (AMD EPYC).", "Together these used 28 vCPU-minutes."]}}